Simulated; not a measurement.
{"formula": "CuInSe2", "space_group": "I-42d", "property": "phonon spectrum", "method": {"name": "harmonic phonons by finite displacements in r²SCAN", "program": "The DFT code for the forces and phonopy 4.13 for the interpolation, with our own scripts for the force constants and sums", "known_error": "In our tests on crystals that r²SCAN makes metals without moments, the entropy at 298 K was typically 2% from the measured one and at worst 13% too low (13 crystals), the highest optical frequency at Γ, without any longitudinal shift, typically 4% and at worst 14% (14), and the zone's boundary wasn't tested."}, "notes": ["The force constants are from frozen waves at 4 distinct wavevectors, on a superlattice that is at least 11 Å across.", "The electrons are smeared by 0.15 eV, which weakens any anomaly that comes from the Fermi surface.", "The sums over the modes are given whether or not the crystal survives to each temperature, and leave out anharmonicity, thermal expansion and the electrons' part.", "The k-points can move a metal's low modes far: in our tests a denser mesh raised one by half in one metal, and made a large imaginary one real in another.", "An instability that the Fermi surface causes between the calculated wavevectors could be missed, as could a weak one to a uniform strain.", "The Debye temperature is that of a Debye spectrum with the same mean frequency, and can lie far from the usual one, which rests on the sound waves.", "The dispersion's lines are in the reciprocal axes of the conventional cell, and run from Γ up to the wave that doubles the primitive cell. A point with * is interpolated, which is least sure for the lowest branches, and can make a real mode imaginary.", "Wavevectors q are in the reciprocal axes of the conventional cell.", "The remaining notes are on the crystal's structure and ground state.", "r²SCAN puts Cu's and Ag's filled d levels too high, so such a compound's gap is typically 0.6 to 1.1 eV too narrow, and can close."], "caution": "Some of these results are doubtful; see the notes after them.", "structure": {"cell": {"a": 5.803, "c": 11.672}, "sites": [["Cu", "4a", 0, 0, 0], ["In", "4b", 0, 0, 0.5], ["Se", "8d", 0.2203, 0.25, 0.125]], "relaxed_in": "r²SCAN", "starting_structure": "a measured one from the Crystallography Open Database"}, "values": {"has_imaginary_modes": false, "highest_frequency_cm-1": 217, "optical_frequencies_at_gamma_cm-1": [58, 58, 67, 72, 72, 79, 135, 135, 150, 170, 170, 176, 176, 176, 186, 201, 201, 204, 204, 207, 211], "frequencies_at_zone_boundary_cm-1": {"q = (1/2, 1/2, 0)": [43, 43, 46, 46, 51, 51, 72, 72, 119, 119, 134, 134, 172, 172, 179, 179, 187, 187, 201, 201, 203, 203, 210, 210], "q = (0, 0, 1)": [47, 47, 54, 54, 54, 54, 63, 63, 100, 100, 142, 142, 178, 178, 182, 182, 185, 185, 201, 201, 205, 205, 213, 213], "q = (1/2, 0, 1/2)": [48, 49, 57, 59, 60, 61, 76, 76, 102, 110, 132, 137, 172, 174, 175, 181, 181, 182, 195, 199, 210, 213, 215, 217]}, "dispersion_cm-1": {"(ζ, 0, 0)": {"ζ = 0": [0, 0, 0, 58, 58, 67, 72, 72, 79, 135, 135, 150, 170, 171, 176, 176, 176, 186, 201, 201, 204, 204, 207, 211], "ζ = 1/4*": [30, 35, 52, 57, 61, 62, 70, 73, 78, 132, 133, 146, 168, 172, 176, 177, 181, 181, 196, 202, 206, 208, 211, 212], "ζ = 1/2*": [47, 52, 53, 54, 65, 69, 73, 73, 97, 119, 124, 141, 172, 172, 176, 180, 181, 182, 195, 200, 210, 213, 215, 216], "ζ = 3/4*": [50, 53, 54, 55, 59, 62, 64, 67, 104, 107, 130, 141, 175, 179, 179, 180, 183, 183, 200, 202, 207, 212, 212, 215], "ζ = 1": [47, 47, 54, 54, 54, 54, 63, 63, 100, 100, 142, 142, 178, 178, 182, 182, 185, 185, 201, 201, 205, 205, 213, 213]}, "(ζ, ζ, 0)": {"ζ = 0": [0, 0, 0, 58, 58, 67, 72, 72, 79, 135, 135, 150, 170, 171, 176, 176, 176, 186, 201, 201, 204, 204, 207, 211], "ζ = 1/8*": [21, 23, 40, 58, 61, 61, 69, 74, 78, 134, 135, 147, 168, 172, 176, 176, 180, 183, 199, 201, 204, 206, 209, 212], "ζ = 1/4*": [36, 45, 52, 56, 59, 69, 70, 73, 75, 132, 133, 142, 168, 172, 177, 178, 181, 184, 199, 201, 205, 207, 211, 213], "ζ = 3/8*": [43, 45, 48, 53, 56, 57, 64, 74, 100, 131, 133, 135, 170, 173, 179, 180, 183, 187, 199, 201, 205, 205, 210, 212], "ζ = 1/2": [43, 43, 46, 46, 51, 51, 72, 72, 119, 119, 134, 134, 172, 172, 179, 179, 187, 187, 201, 201, 203, 203, 210, 210]}, "(0, 0, ζ)": {"ζ = 0": [0, 0, 0, 58, 58, 67, 72, 72, 79, 135, 135, 150, 170, 171, 176, 176, 176, 186, 201, 201, 204, 204, 207, 211], "ζ = 1/4*": [14, 14, 27, 58, 58, 66, 70, 70, 77, 136, 136, 145, 171, 172, 177, 177, 179, 187, 201, 201, 204, 204, 207, 211], "ζ = 1/2*": [28, 28, 53, 57, 57, 64, 65, 65, 72, 133, 139, 139, 173, 176, 177, 177, 184, 189, 201, 201, 204, 204, 208, 213], "ζ = 3/4*": [40, 40, 54, 54, 60, 60, 62, 66, 79, 118, 141, 141, 177, 178, 178, 181, 186, 187, 201, 201, 205, 205, 210, 214], "ζ = 1": [47, 47, 54, 54, 54, 54, 63, 63, 100, 100, 142, 142, 178, 178, 182, 182, 185, 185, 201, 201, 205, 205, 213, 213]}}, "density_of_states": {"bin_width_cm-1": 20, "percent_of_modes": [0, 2, 19, 14, 1, 3, 10, 1, 15, 14, 21]}, "mean_frequency_cm-1": 136, "mean_frequency_by_element_cm-1": {"Cu": 113, "In": 121, "Se": 154}, "debye_temperature_of_the_mean_frequency_K": 260, "widest_gap_cm-1": 17, "branch_groups": [{"branches": 12, "range_cm-1": [0, 150], "kinetic_energy_percent": {"Cu": 37, "In": 32, "Se": 31}}, {"branches": 12, "range_cm-1": [167, 217], "kinetic_energy_percent": {"Se": 69, "In": 18, "Cu": 13}}], "zero_point_energy_meV_per_atom": 25.2, "vibrational_free_energy_meV_per_atom": {"50 K": 24, "100 K": 18, "200 K": -6, "298 K": -42, "600 K": -196, "1000 K": -459}, "vibrational_entropy_J_per_K_mol_atoms": {"50 K": 6.3, "100 K": 15.9, "200 K": 30.3, "298 K": 39.6, "600 K": 56.7, "1000 K": 69.3}, "isochoric_heat_capacity_J_per_K_mol_atoms": {"50 K": 9.9, "100 K": 17.9, "200 K": 22.7, "298 K": 23.9, "600 K": 24.7, "1000 K": 24.8}, "isochoric_specific_heat_at_298_K_J_per_g_K": 0.284, "mean_on_site_force_constant_N_per_m": {"Cu": 57, "In": 130, "Se": 127}, "rms_displacement_along_one_axis_at_298_K_Å": {"Cu": 0.137, "In": 0.111, "Se": 0.105}, "rms_displacement_along_one_axis_at_0_K_Å": {"Cu": 0.055, "In": 0.042, "Se": 0.043}, "rms_displacement_by_axis_at_298_K_Å": {"Cu": {"c": 0.133, "perpendicular to c": 0.139}, "In": {"c": 0.11, "perpendicular to c": 0.111}, "Se": {"c": 0.106, "perpendicular to c": 0.105}}}, "measured": ["The measured standard entropy is 39.55 J/(K·mol of atoms), at 298 K, by adiabatic calorimetry (Gmelin and Honle, Thermochimica Acta, 1995).", "The measured highest infrared-active phonon that isn't an LO mode is 212 cm⁻¹, by far-infrared reflectivity, on a crystalline sample (Nikolic et al., Fizika, 1978).", "A measured entropy includes any share of the spins and of the conduction electrons, and what expansion adds, which a value at a fixed volume leaves out.", "A measured frequency includes anharmonicity, which a harmonic one leaves out, and a mode that the measurement doesn't see can lie higher.", "Measured: Debye temperature 218 K (chalcopyrite).", "Measured: Debye temperature 221.9 K (chalcopyrite).", "Measured: Debye temperature 243.7 K (polycrystal, from elastic constants, pulse-echo overlap sound velocities).", "Measured: standard entropy 40.8 J/(K·mol of atoms) (298 K, EMF).", "Measured: standard entropy 163 J/(mol K) (298 K, EMF)."], "ground_state": {"method": "r²SCAN", "program": "dft", "energy_above_hull_meV_per_atom": 0, "magnetic_order": "none"}, "notes_on_the_results": {"notes": ["The zone's boundary is listed only where a wave doubles the cell. The softest mode there has 44% of its kinetic energy on In, 40% on Se and 16% on Cu. In moves furthest.", "It's calculated as a metal, without LO–TO splitting, so if the real crystal has a gap, the top of each band of modes may be too low."]}, "run_times": {"this_property": ["r²SCAN single point (8 atoms, 576 k-points): 23 s on 4 vCPUs (AMD EPYC).", "r²SCAN single point, 31 runs: from 27 s (8 atoms, 576 k-points) to 3.3 min (16 atoms, 288 k-points) on 16 vCPUs, summing to 63 min.", "phonopy, phonon spectrum and thermal properties from given force constants (8 atoms): 2 s on 4 vCPUs (AMD EPYC).", "phonopy, phonon density of states from given force constants (8 atoms): 2 s on 4 vCPUs (AMD EPYC).", "phonopy, phonon dispersion from given force constants (8 atoms): 1 s on 4 vCPUs (AMD EPYC).", "Together these used 17 vCPU-hours."]}}